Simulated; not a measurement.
{"material": "amorphous Nb₆₀Hf₃₃Te₇ oxide", "nominal_atomic_percent": {"Hf": 10.0, "Nb": 18.18, "O": 69.7, "Te": 2.12}, "how_its_cells_were_made": "The learned potential PET-MAD-S 1.6 cooled 6 melts of about 99 atoms (starting temperature 3600 to 4400 K) at 80 to 97 K/ps, with its pressure corrected to DFT's, to 45% of their starting temperature, and then to 300 K in a few ps. VASP, in r²SCAN+rVV10 without spin, then relaxed each glass's atoms and volume at 0 K. Springs kept the hot anions from pairing. So fast a quench leaves more disorder than a real glass has, and the composition may really crystallise or unmix.", "cell": "Number 4 of 6. One cell's values scatter about the glass's.", "atoms_in_the_cell": {"Hf": 10, "Nb": 18, "O": 69, "Te": 2}, "structure": {"method": "A learned potential's quench, last relaxed in r²SCAN+rVV10 by our DFT code.", "cubic_cell_side_angstrom": 10.924, "positions_angstrom": {"Hf": [[0.89, 6.92, 9.6], [1.75, 10.0, 0.74], [1.73, 6.06, 6.13], [4.95, 10.23, 2.54], [7.2, 7.48, 3.2], [5.18, 2.87, 0.76], [1.45, 3.48, 7.82], [9.2, 2.28, 9.79], [2.7, 1.73, 2.76], [2.37, 9.57, 4.24]], "Nb": [[9.28, 3.61, 6.56], [7.62, 3.79, 3.32], [3.7, 6.71, 3.47], [9.92, 8.75, 5.8], [3.37, 8.72, 7.84], [0.12, 4.17, 4.04], [10.02, 9.75, 8.93], [5.55, 6.76, 6.55], [7.86, 0.18, 7.04], [4.55, 3.54, 5.6], [2.75, 4.61, 0.02], [8.47, 7.61, 10.64], [0.45, 0.71, 5.78], [10.33, 1.89, 1.6], [4.65, 7.21, 0.23], [8.26, 10.88, 3.75], [4.86, 10.81, 6.25], [0.75, 6.97, 1.74]], "O": [[9.03, 0.57, 8.68], [6.35, 7.17, 10.62], [2.87, 4.16, 6.55], [6.82, 3.35, 1.71], [5.46, 4.87, 6.9], [7.55, 3.29, 9.68], [1.77, 8.08, 0.13], [1.76, 0.76, 4.42], [1.75, 5.06, 4.33], [0.44, 9.65, 4.93], [5.07, 1.85, 9.99], [4.36, 5.63, 4.77], [8.58, 9.26, 7.22], [7.73, 5.6, 2.97], [4.52, 8.94, 1.02], [0.25, 4.4, 6.13], [10.78, 5.83, 2.91], [3.23, 6.27, 10.04], [8.18, 4.81, 7.46], [4.73, 1.86, 6.4], [10.06, 7.82, 9.01], [4.37, 0.02, 4.41], [3.67, 2.93, 4.08], [4.31, 8.48, 9.44], [8.87, 1.28, 0.56], [4.16, 8.6, 3.66], [10.51, 2.26, 5.2], [9.74, 0.19, 2.73], [9.52, 3.3, 2.67], [10.71, 2.89, 0.04], [10.32, 3.13, 8.19], [4.73, 4.85, 0.35], [5.15, 8.87, 6.71], [0.2, 10.26, 10.3], [8.32, 9.33, 9.98], [3.87, 10.76, 8.17], [6.73, 10.73, 5.5], [2.71, 6.24, 1.89], [6.27, 3.69, 4.62], [10.92, 10.17, 7.28], [8.18, 2.1, 6.71], [10.32, 7.24, 0.44], [2.27, 7.49, 4.66], [1.0, 2.92, 2.95], [1.1, 8.66, 2.48], [2.93, 9.9, 6.2], [6.85, 9.71, 2.93], [5.32, 6.85, 2.3], [6.56, 7.14, 5.07], [2.5, 3.48, 9.52], [8.78, 8.52, 4.33], [1.08, 0.94, 1.46], [1.19, 5.57, 8.15], [7.64, 1.62, 3.64], [8.15, 7.9, 1.48], [1.03, 5.43, 0.22], [9.29, 0.01, 5.46], [6.68, 6.92, 7.97], [6.26, 0.21, 7.93], [4.79, 1.22, 1.91], [2.86, 10.52, 2.45], [1.65, 8.3, 8.31], [9.08, 4.37, 4.82], [1.41, 1.58, 7.11], [10.86, 7.21, 6.09], [3.52, 6.94, 7.0], [3.12, 10.9, 10.6], [3.17, 3.14, 1.28], [8.41, 5.79, 9.92]], "Te": [[4.86, 10.88, 9.82], [6.97, 5.03, 8.94]]}}, "density": {"method": "The volume that VASP's r²SCAN+rVV10 gave after the learned potential's quench.", "known_error": "It was 4% from the measured density (root mean square) in 45 oxide glasses and dense films.", "g_per_cm3": 6.14}, "thermal_conductivity": {"method": "Calculated by the harmonic theory of Allen and Feldman, in r²SCAN+rVV10 without spin, by our plane-wave PAW DFT code. That relaxed the cell's atoms again at its volume, to 0.003 eV/Å, and found its force constants by perturbation theory, at 500 eV and Γ. They were interpolated to 4×4×4 wavevectors, with the long-ranged forces of the Born charges. A mode's diffusivity sums its couplings to the others by the heat flux, and we gave that sum's delta function a Gaussian's standard deviation of 1.1 meV, which is four spacings of the lower half of the modes. The modes have Bose–Einstein statistics, and the structure is frozen at every temperature. Anharmonicity, the long free paths of sound waves, any electrons' heat and a film's interfaces are left out.", "known_error": "It usually reads low, and it failed its check on films. For about 55 bulk oxide glasses at room temperature, it gave a median 0.8 of the measured value, and 0.65 to 1.1 for eight in ten. About a quarter of those were measured as diffusivities, which we multiplied by our own heat capacities. For 19 oxide and nitride films the median was 0.8 too, but that range was 0.5 to 1.6, and it predicted the changes between one laboratory's films no better than assuming none. In–Zn and In–Ga–Zn oxides read 0.45 to 0.75, and no oxide of Hf or Zr could be checked. Other temperatures are nearly unchecked, and the cold values can be much lower still, as Si₃N₄'s was at 100 K.", "at_300_k_w_per_m_k": 0.792, "along_x_y_and_z_at_300_k_w_per_m_k": [0.783, 0.8, 0.794], "by_temperature_w_per_m_k": {"100 K": 0.386, "150 K": 0.537, "200 K": 0.648, "250 K": 0.731, "300 K": 0.792, "400 K": 0.873, "500 K": 0.919, "600 K": 0.948}}, "dielectric_response": {"method": "Perturbation theory in r²SCAN+rVV10 by our DFT code, on a shifted 2×2×2 mesh, with the ions' part from the harmonic modes at Γ. One soft mode can dominate that part in a cell.", "known_error": "These weren't themselves checked against measurements. In 356 oxide cells both constants were a median 2% above those of a method in VASP, whose static constant erred by about 25% against measured oxides. That one was 1.6 to 1.8 times too high for five of nine films with much La or Zr, and only 0.4 to 0.6 of the four highest measured constants, those of Nb₂O₅, SrTa₂O₆, LaLuO₃ and a bismuth borate.", "electronic_dielectric_constant": 4.75, "static_dielectric_constant": 23.7, "mean_born_charges_e": {"Hf": 5.61, "Nb": 6.05, "O": -2.54, "Te": 5.09}}, "run_times": ["r²SCAN+rVV10 relaxation, perturbation theory with a field and Allen–Feldman sums in our DFT code (99 atoms): 590 s on 16 vCPUs (AMD EPYC)."]}